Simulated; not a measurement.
{"film": "amorphous InGaZnO₄ of low density (5.24 g/cm³)", "defect": "an oxygen vacancy", "series": "Oxygen vacancies in amorphous InGaZnO₄ of low density (5.24 g/cm³), from site to site", "method": "Plane-wave PAW DFT in our DFT code, at the one k-point (¼, ¼, ¼) and at the film's own fixed lattice. r²SCAN found the structures, with the middle of a smooth cutoff at 330 eV in the searches and then at 540 eV. HSE06, DD-PBE0 and HISS are single points at those structures, at 510 eV. DD-PBE0 has 1/ε∞ = 0.307 of exact exchange, by the film's calculated ε∞, and HISS is a double range-separated hybrid. An even number of electrons was relaxed without spin, and then tested for a lower magnetic state in r²SCAN, but in the hybrids only at saddles with a narrow gap. \"HSE06, relaxed\" is no single point, but has each structure converged again in HSE06. At each charge DFT relaxed starting structures about the site, and for a full shell that stayed there a learned potential proposed more. The lowest form at the site was taken, which needn't be the lowest in the cell. Where hops were searched, it then settled, step by step, into any lower minimum that it reaches with its electrons kept, either over less than 0.2 eV or, if that minimum is no hop away, by a way no higher than its lowest hop. Values are for the settled form unless they say otherwise. A vacancy lies at that O site of the perfect film which is left over when all O are matched to those by the least movement, so it can move while trapped electrons stay on some of the same metals. An ionised one often settles at another site, and its main level then includes that move. Annealing, which wasn't done, would let an ionised one find lower sites and the glass close up further about it, and so raise its levels. A formation energy has the Fermi level at the conduction edge, counts O from ½O₂ and H from ½H₂ at rest, and has Kumagai and Oba's correction for a charge's images. A level (q/q′) is the Fermi level at which those charges tie. Levels are counted from the same method's conduction edge in the perfect cell, with its atoms at rest, so a negative one is in the gap and a positive one in the band. That edge is at Γ, from a 2×2×2 mesh. Electrons that spread over more than a quarter of the atoms are the band's, and give no value. Atoms' shares and charges, lengths and harmonic wavenumbers are r²SCAN's. A free energy adds the ideal gas and three modes for each atom that comes or goes, and no other change in the film's vibrations or edges. To see whether the glass itself had relaxed, each full shell's form was undone, with any missing O put back in the best of up to 25 holes. A form one hop away wasn't, and may include such a gain. It's the end of one of the lowest few hops, and others may end lower. In, Ga and Zn count as bonded to O within 2.65, 2.35 and 2.5 Å, and to H within 2.45, 2.2 and 2.25. A bond to O is broken or made if it passes that by 0.15 Å on both sides. Coordinates are in Å from the O, the vacant site, the H or the middle of two H.", "film's_making": "The film is modelled by 8 cubic, periodic and stoichiometric cells of 168 atoms, with no surface and no hydrogen of their own. A learned potential cooled each from a melt, at 10 K/ps from 1,900 to 700 K, in a swollen box that it then released, which left it less dense, with wider voids. r²SCAN relaxed the cells to zero pressure, though a cube keeps a shear stress of about 1 GPa, and aged them: it put a vacancy (neutral, and +2) or a proton at each O, or a hydride beside each metal atom, relaxed, undid that and relaxed again, and kept any form that was over 0.04 eV lower with no O–O or metal–metal bond. A wider search can still find lower ones. A sputtered or ALD film isn't made so, and its structure may differ.", "known_errors": "At 34 sites r²SCAN's search was repeated with twice the effort and another seed. Of their 60 forms, 49 kept their energy within 0.05 eV. Seven came out lower, by up to 0.4 eV (about 30% of r²SCAN's gap), and four higher, by up to 0.75. Forms in five compositions were relaxed again in cells eight times as large, in r²SCAN at the lower cutoff and with no new search. Some bare vacancies then gave their electrons to the band, and fell by 0.4 to 1.5 eV (30% of r²SCAN's gap or more), so the small cell can hold forms that a film wouldn't. They were all three neutral ones whose filled level lay within 0.3 eV of the conduction edge, three of 13 from there to 0.7, and seven of nine at +1 within 0.6, but none of 13 deeper forms. With electrons kept at the defect, 39 levels moved by 0.05 eV (root mean square; 4% of that gap), and 81 formation energies by 0.06, but 20 others, in which more than five atoms move over 0.5 Å, by 0.18 (15%). At the same structures, 16 r²SCAN levels differed in VASP by 0.04 eV, and 40 formation energies by 0.07 (root mean squares; 3 and 5% of the gap). From each method's conduction edge, 29 levels lay on average 0.57 eV higher in r²SCAN than in the RPA with G₀W₀'s edge, and 0.40 higher in HSE06 (19 and 14% of G₀W₀'s gap). DD-PBE0's and HISS's differed from the RPA's by 2 and 5% of it (root mean squares), though their gaps are 17% wider. Where the ionised vacancy barely stays at its site, how far it settles depends on the search. ", "lab_check": "We found no measured thermodynamic level or formation energy of this defect in an amorphous film, so those and their trends with composition are unchecked. In crystalline ZnO, each method makes the vacancy deep, with no stable +1 charge, as is observed. Its filled level's depth there was 32% (1.0 eV) less than its absorption peak's energy in HSE06, which misses our bar of 0.8 eV, and 9 to 11% less in DD-PBE0 and HISS. With no bar set, 53 neutral vacancies' filled levels in amorphous InGaZnO₄ were compared with the mean optical depths of states in two sorts of transistor, which were put down to vacancies only by comparison with DFT. On average HSE06's were 17 and 31% too shallow, DD-PBE0's 36 and 13% too deep, and HISS's within 15%. HSE06's gap of amorphous InGaZnO₄ is 21% under measured ones, and DD-PBE0's and HISS's are 8 to 9% over.", "cell": {"atoms": "In24 Ga24 Zn24 O96", "side_Å": 13.43, "film's_density_g/cm³": 5.24}, "site": "cell 1, site 125 (GaZn2), an O that was chosen at random, apart from its cell's others", "that_O_in_the_perfect_film": {"its_metals_(and_how_many_O_each_has)": "Ga at 1.81 Å (4 O), Zn at 1.92 Å (3 O), Zn at 1.93 Å (4 O)", "Bader_charge_e": -1.28, "electron's_potential_energy_over_the_mean_at_O_eV": -0.0, "atoms_within_3.5_Å_xyz": "O 0.00 0.00 0.00; Ga 0.86 1.48 -0.60; Zn -1.82 -0.15 -0.60; Zn 0.47 -1.77 0.62; O -1.37 -0.47 -2.45; O 1.59 2.37 0.78; O -0.27 2.41 -1.76; O -0.60 -2.93 -0.69; Zn -0.20 -2.04 -2.45; O 1.30 -0.73 -2.86; O 2.63 1.38 -1.39; O -0.33 -2.49 2.18; O 2.04 -2.75 -0.04; O -3.48 -0.07 0.22"}, "cell's_gap_eV": {"r²SCAN": 1.5, "HSE06": 2.66, "DD-PBE0": 3.92, "HISS": 3.55, "HSE06, relaxed": 2.73}, "calculated_static_permittivity_in_the_correction": 10.0, "charges": [{"charge": "+2", "starting_structures": "27, of which 3 went to another place or bonding", "film's_change": {"furthest_move": "O by 1.84 Å", "move_over_0.5_Å": "9 O, 2 Zn, 1 Ga and 1 In", "bonds_broken": "2 In–O, 1 Ga–O and 2 Zn–O", "bonds_made": "2 In–O, 1 Ga–O and 3 Zn–O"}, "atoms_within_3.5_Å_xyz": "Zn 0.66 -1.85 0.63; O 2.30 -0.98 0.30; O -1.22 -0.42 -2.36; O 1.53 2.06 0.80; O -0.31 -2.91 -0.76; Zn -2.72 -0.44 -1.31; O -0.57 -2.61 1.87; O 0.08 2.79 -1.69; O 1.27 -0.81 -2.91; Zn 3.12 0.93 0.66; Zn -0.18 -2.10 -2.61; In 0.06 1.13 -3.19; Ga 1.74 2.83 -0.85; Zn 2.93 -0.58 -1.78", "formation_energy_eV": {"r²SCAN": 4.21, "HSE06": 4.65, "DD-PBE0": 5.83, "HISS": 5.85, "HSE06, relaxed": 4.7}, "of_which_the_images'_correction_in_r²SCAN_eV": 0.54, "a_lower_form_one_hop_away": {"hop": "the vacancy moves", "barrier_in_r²SCAN_eV": 0.86, "formation_energy_eV": {"r²SCAN": 3.13, "HSE06": 3.51, "DD-PBE0": 4.61, "HISS": 4.49, "HSE06, relaxed": 3.58}}}, {"charge": "+1", "starting_structures": "3, of which 1 gave electrons to the conduction band", "trapped_electrons": {"of_the_highest_filled_level": "Ga with 3 O has 40% (and gains 0.56 e), Zn with 3 O has 5% (and gains 0.09 e)", "closest_of_those_metals": "Ga–Zn at 3.88 Å, against 3.49 in the perfect film"}, "film's_change": {"furthest_move": "O by 0.74 Å", "move_over_0.5_Å": "2 O and 1 Zn", "bonds_broken": "2 In–O", "bonds_made": "1 In–O and 1 Zn–O"}, "trapped_electrons'_Kohn–Sham_level_eV": {"r²SCAN": -0.96, "HSE06": -1.52, "DD-PBE0": -2.62, "HISS": -2.07, "HSE06, relaxed": -1.58}, "formation_energy_eV": {"r²SCAN": 4.4, "HSE06": 4.54, "DD-PBE0": 5.13, "HISS": 5.21, "HSE06, relaxed": 4.56}, "of_which_the_images'_correction_in_r²SCAN_eV": 0.15}, {"charge": "0", "starting_structures": "30", "trapped_electrons": {"of_the_highest_filled_level": "Ga with 3 O has 27% (and gains 0.85 e), Zn with 3 O has 17% (and gains 0.32 e)", "closest_of_those_metals": "Ga–Zn at 2.75 Å, against 3.49 in the perfect film"}, "film's_change": {"furthest_move": "O by 0.71 Å", "move_over_0.5_Å": "1 O and 1 Zn", "bonds_broken": "2 In–O", "bonds_made": "1 In–O and 1 Zn–O"}, "atoms_within_3.5_Å_xyz": "Ga 0.82 1.11 -0.42; Zn 0.48 -1.44 0.56; Zn -2.12 -0.75 -0.74; O -0.94 -2.31 -0.60; O -1.35 -0.43 -2.46; O -0.20 2.35 -1.61; O 1.54 2.30 0.78; Zn -0.14 -2.01 -2.44; O -0.21 -2.32 2.16; O 2.64 1.35 -1.40; O 1.32 -0.74 -2.92; O 1.96 -2.66 -0.10", "trapped_electrons'_Kohn–Sham_level_eV": {"r²SCAN": -1.23, "HSE06": -1.88, "DD-PBE0": -2.97, "HISS": -2.4, "HSE06, relaxed": -1.9}, "formation_energy_eV": {"r²SCAN": 3.82, "HSE06": 3.68, "DD-PBE0": 3.81, "HISS": 4.14, "HSE06, relaxed": 3.68}, "a_lower_form_one_hop_away": {"hop": "the vacancy moves", "barrier_in_r²SCAN_eV": 0.63, "formation_energy_eV": {"r²SCAN": 2.96, "HSE06": 2.93, "DD-PBE0": 3.08, "HISS": 3.38, "HSE06, relaxed": 2.88}}}], "level_(+2/0)_from_the_conduction_edge_eV": {"r²SCAN": -0.19, "HSE06": -0.48, "DD-PBE0": -1.01, "HISS": -0.85, "HSE06, relaxed": -0.51}, "that_level_with_the_lower_forms_one_hop_away_eV": {"r²SCAN": -0.09, "HSE06": -0.29, "DD-PBE0": -0.77, "HISS": -0.55, "HSE06, relaxed": -0.35}, "stable_charge_at_the_conduction_edge,_before_any_hop": {"r²SCAN": "0", "HSE06": "0", "DD-PBE0": "0", "HISS": "0", "HSE06, relaxed": "0"}, "those_methods_agree_on_it": true, "levels_with_every_charge_at_the_chosen_site_eV": {"(+2/+1)": {"r²SCAN": 0.19, "HSE06": -0.11, "DD-PBE0": -0.7, "HISS": -0.63, "HSE06, relaxed": -0.13}, "(+1/0)": {"r²SCAN": -0.57, "HSE06": -0.86, "DD-PBE0": -1.32, "HISS": -1.07, "HSE06, relaxed": -0.89}}, "correlation_energy_U_there,_the_second_electron's_level_less_the_first's_eV": {"r²SCAN": -0.76, "HSE06": -0.75, "DD-PBE0": -0.62, "HISS": -0.44, "HSE06, relaxed": -0.75}, "notes": ["At charge +2, the film doesn't go back once the defect is undone, but in r²SCAN stays 0.91 eV over where it began."], "note_on_the_runs": "A run of rough relaxations has up to four, with the time of all and the steps of the longest.", "run_times": ["rough r²SCAN relaxations of a search, in our DFT code, 39 runs (167 to 168 atoms): 51 to 840 s each on 8 vCPUs (AMD EPYC, Intel Xeon).", "relaxations with a learned potential, and not DFT, 2 runs (167 atoms): 6 to 8 s each on one shared H100.", "r²SCAN relaxation and single point, in our DFT code, 4 runs (167 to 168 atoms): 318 to 545 s each on 8 vCPUs (AMD EPYC).", "single points in HSE06, DD-PBE0, HISS, with the search for lower states, in our DFT code, 4 runs (167 to 168 atoms): 38 to 115 s each on one H200.", "HSE06 relaxation and single point, in our DFT code, 3 runs (167 atoms): 22 to 75 s each on one H200.", "rough r²SCAN relaxations of a search, in our DFT code (167 atoms): 318 s on 4 vCPUs (AMD EPYC).", "the molecule O₂ in each method, in our DFT code (2 atoms): 46 s on one H200.", "r²SCAN force constants by finite differences, in our DFT code (168 atoms): 341 s on 8 vCPUs (AMD EPYC).", "r²SCAN relaxation and single point, in our DFT code (168 atoms): 16 s on one H200.", "HSE06 relaxation and single point, in our DFT code (168 atoms): 22 s on one H100.", "single points in r²SCAN, HSE06, DD-PBE0, HISS, with the search for lower states, in our DFT code (168 atoms): 133 s on one H200.", "single points in HSE06, with the search for lower states, in our DFT code (168 atoms): 43 s on one H200."]}